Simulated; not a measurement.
{"formula": "K6Cl5F", "space_group": "C2/m", "property": "refractive index and optical absorption", "method": {"name": "r²SCAN+rVV10 by independent particles, moved to HSE06's gap, without excitons, local fields, phonons or spin–orbit coupling", "program": "dft", "known_error": "In our tests on 54 crystals with direct gaps over 1.2 eV, it missed the refractive index measured below the gap by 3% on average, while Abbe numbers were about a quarter too high, and absorption near the edge was often only half the measured."}, "notes": ["The onsets rest on HSE06's gap, which is too narrow in such halides, and leave out excitons, which lower a real edge and so take back part of that error. In our tests on five, that gap lay from 1.5 eV under the measured edge of absorption to 0.3 above it.", "The remaining notes are on the crystal's structure and ground state.", "The gap of a halide in r²SCAN+rVV10 is typically 25 to 35% too narrow, by our tests."], "structure": {"cell": {"a": 7.468, "b": 12.922, "c": 7.446, "beta": 109.62}, "sites": [["K", "4i", 0.2722, 0, 0.7347], ["K", "8j", 0.2332, 0.3453, 0.736], ["Cl", "2a", 0, 0, 0], ["Cl", "4g", 0, 0.3279, 0], ["Cl", "4h", 0, 0.166, 0.5], ["F", "2d", 0, 0.5, 0.5]], "relaxed_in": "r²SCAN+rVV10", "starting_structure": "a calculated one from the Alexandria database"}, "values": {"refractive_index_at_long_wavelengths": 1.53, "electronic_permittivity": 2.34, "refractive_index_at_589_nm": 1.55, "birefringence_at_long_wavelengths": 0.001, "birefringence_at_589_nm": 0.001, "abbe_number": 53, "onset_of_direct_absorption_at_1_per_μm_eV": 6.58, "onset_above_band_gap_eV": 0.02, "onset_of_direct_absorption_at_10_per_μm_eV": 7.47, "direct_absorption_at_589_nm_per_μm": 0, "efficiency_of_an_ideal_solar_cell_0.5_μm_thick_by_direct_absorption_percent": 0.0}, "ground_state": {"method": "r²SCAN+rVV10", "program": "dft", "energy_above_hull_meV_per_atom": 30, "magnetic_order": "none"}, "notes_on_the_results": {"notes": ["Every transition is moved up by 0.82 eV, which makes the least direct gap 6.56 eV, as in HSE06. That is also its band gap.", "The transition across r²SCAN+rVV10's least direct gap, at Γ, is allowed: its Kane energy 2|p|²/m is 3.43 eV, as a mean over polarisations. That is summed over the 2 transitions within about 0.03 eV of the lowest. Another strong transition lies only 0.04 eV higher, and isn't counted.", "The polarisations' onsets lie close together: their spread, from where one reaches 1 per μm to where all do, is 0.03 eV.", "Up to 14 eV, the mean ε₂, smoothed by 0.1 eV, has peaks of 3.6 at 9.4 eV and 3.8 at 12.2 eV."]}, "run_times": {"this_property": ["HSE06 single point with band energies (12 atoms, 3×3×3 k-mesh, bands at 5 k-points): 29 s on 16 vCPUs (Intel Xeon).", "r²SCAN+rVV10 single point with independent-particle optics (12 atoms, 60 k-points, 30-point k-mesh for the optics, 114 bands, k·p interpolation between the k-points): 85 s on 4 vCPUs (Intel Xeon).", "r²SCAN+rVV10 single point with independent-particle optics (12 atoms, 60 k-points, 1 k-point for the optics, 38 empty bands): 52 s on 4 vCPUs (Intel Xeon).", "Together these used 17 vCPU-minutes."]}}